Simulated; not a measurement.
{"formula": "AsO2", "space_group": "Pnma", "property": "spin–orbit splittings at the band edges", "method": {"name": "r²SCAN with spin–orbit coupling", "program": "our DFT code", "known_error": "In our tests on 11 semiconductors with no atom heavier than tellurium, r²SCAN's split-off energies were typically 5% under the measured ones (in Carrier and Wei, arXiv:cond-mat/0403409), while its gaps are usually too narrow, and its spin splittings have had only one test against measurement (Sakano et al., arXiv:1205.3005)."}, "notes": ["The bands, and so the gap, were made self-consistent with spin–orbit coupling, with no atom moved.", "The crystal has an inversion, which with time reversal keeps every level twofold, so no band's spins are split.", "Coordinates of k are in the reciprocal axes of the conventional cell.", "The remaining notes are on the crystal's structure and ground state.", "The gap in r²SCAN+rVV10 is typically 20 to 30% too narrow, by our tests."], "caution": "The crystal's structure or ground state is in some doubt; see the notes after the results.", "structure": {"cell": {"a": 8.459, "b": 5.242, "c": 7.251}, "sites": [["As", "4c", 0.0722, 0.25, 0.173], ["As", "4c", 0.2665, 0.25, 0.8043], ["O", "4c", 0.2495, 0.25, 0.0555], ["O", "4c", 0.4069, 0.25, 0.4433], ["O", "8d", 0.0846, 0.5045, 0.321]], "relaxed_in": "r²SCAN+rVV10", "starting_structure": "a measured one from the Crystallography Open Database"}, "values": {"r²SCAN_gap_without_the_coupling_eV": 4.51, "r²SCAN_gap_with_the_coupling_eV": 4.51, "valence_top_at": "near k = (0, 0.41, 0.26)", "conduction_bottom_at": "near k = (0.49, 0, 0)", "valence_spin_splitting_meV": 0, "valence_spin_splitting_coefficient_α_eV_Å": 0, "conduction_spin_splitting_meV": 0, "conduction_spin_splitting_coefficient_α_eV_Å": 0}, "ground_state": {"method": "r²SCAN+rVV10", "program": "our DFT code", "energy_above_hull_meV_per_atom": 0, "magnetic_order": "none"}, "notes_on_the_results": {"notes": ["Without the coupling, neither edge is a threefold level that lies clear of the other bands, so no split-off energy is given.", "The remaining notes are on the crystal's structure and ground state.", "Only estimates put some other structures of this formula higher, so one may still be lower. They rest partly on a stored DFT result in ABINIT's r²SCAN, shifted by a fit to the scale of our DFT code's r²SCAN+rVV10, and partly on structures that a learned potential relaxed, and DFT didn't."]}, "run_times": {"this_property": ["Our DFT code, r²SCAN single point, 2 runs (24 atoms): 13 s (36 k-points) and 24 s (120 k-points) on 4 vCPUs (AMD EPYC).", "Our DFT code, r²SCAN single point with band energies, 3 runs (24 atoms, 36 k-points): from 8 s (bands at 27 k-points) to 10 s (bands at 54 k-points) on 16 vCPUs (AMD EPYC), summing to 28 s.", "Our DFT code, r²SCAN+SOC single point with band energies (24 atoms, 36 k-points, with a search for the band edges over many further k-points): 7.4 min on 16 vCPUs (AMD EPYC).", "Together these used 2.1 vCPU-hours."]}}